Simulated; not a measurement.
{"formula": "Pb3(PO4)2", "space_group": "R-3m", "property": "band gap under pressure", "method": {"name": "r²SCAN+rVV10, from cells of slightly less and more volume with the shape and atoms relaxed, at 0 K", "program": "dft", "known_error": "In our tests of r²SCAN on nine mostly stiff crystals without moments, the gap's dE/d ln V was on average 1.0 eV from the measured one and its dE/dP 7 meV per GPa, though a soft crystal's error per GPa can be many times that."}, "notes": ["The slopes leave out spin–orbit coupling, which can change them.", "The remaining notes are on the crystal's structure and ground state.", "The gap in r²SCAN+rVV10 is typically 20 to 30% too narrow, by our tests.", "With spin–orbit coupling a gap in r²SCAN+rVV10 is usually too narrow, so it needn't be nearer the real one than the gap without."], "caution": "The crystal's structure or ground state is in some doubt; see the notes after the results.", "values": {"gap_slope_with_pressure_meV_per_GPa": 38.5, "gap_slope_with_log_volume_eV": -3.25, "least_direct_gap_slope_with_log_volume_eV": -3.57, "hydrostatic_bulk_modulus_GPa": 84.2}, "measured": ["Measured: bulk modulus 43.93 GPa (trigonal high-pressure phase, 298 K, fit to data at 1.8-6 GPa, extrapolated to zero pressure, compression)."], "structure": {"cell": {"a": 5.454, "c": 20.163}, "sites": [["Pb", "3a", 0, 0, 0], ["Pb", "6c", 0, 0, 0.2111], ["P", "6c", 0, 0, 0.4042], ["O", "6c", 0, 0, 0.3279], ["O", "18h", 0.1542, 0.8458, 0.5698]], "relaxed_in": "r²SCAN+rVV10", "starting_structure": "a calculated one from the Materials Project"}, "ground_state": {"method": "r²SCAN+rVV10", "program": "dft", "energy_above_hull_meV_per_atom": 5, "band_gap_eV": 3.81, "band_gap_with_spin_orbit_eV": 3.35, "magnetic_order": "none"}, "notes_on_the_results": {"notes": ["With 2% less and more volume (steps of 0.02 in ln V), and the shape and atoms relaxed, the pressure changes by +1.83 and −1.54 GPa, which is a bulk modulus of 84.2 GPa. Each 1% of volume changes a by 0.33% and c by 0.34%.", "The r²SCAN+rVV10 gap changes by +66 meV when squeezed and by −64 meV when stretched, so dE/d ln V is −3.25 eV and dE/dP is 38.5 meV per GPa.", "The least direct gap changes by +73 meV when squeezed and by −70 meV when stretched, so its dE/d ln V is −3.57 eV and its dE/dP is 42.4 meV per GPa.", "The remaining notes are on the crystal's structure and ground state.", "The crystal lies 5 meV per atom above another structure of this formula, a measured one (COD 2102242) in space group C2/c."]}, "run_times": {"this_property": ["r²SCAN+rVV10 relaxation in a fixed cell, 7 runs (13 atoms, 245 k-points): from 5 s (3 steps) to 9 s (5 steps) on 16 vCPUs, summing to 54 s.", "r²SCAN+rVV10 single point with band energies, 3 runs (13 atoms, 108 k-points, bands at 25 k-points): 12 s each on 4 vCPUs (Intel Xeon), summing to 36 s.", "Together these used 17 vCPU-minutes."]}}